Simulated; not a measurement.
{"formula": "MgPuBr6", "space_group": "P-31m", "property": "effective masses", "method": {"name": "r²SCAN+rVV10 without spin–orbit coupling or phonons, as the bare bands' conductivity masses, averaged over each edge's carriers at 300 K", "program": "The DFT code and BoltzTraP2 26.3.1", "known_error": "We have no test on magnets or on bands as narrow as its electrons', whose masses depend strongly on the functional, and whose real carriers often hop as small polarons."}, "notes": ["A carrier's mass is the harmonic mean over directions.", "The distance to the next band is the least at one k-point, among the states within 0.1 eV of the edge.", "The masses are averaged over magnetic domains.", "The moments are held in their order, which a real crystal may have lost at 300 K. Another order, even of nearly the same energy, can halve or double a heavy mass.", "Values are capped at 50 mₑ. A heavier mass is only rough, and the interpolation's noise can make it far too light.", "In reality an actinide's 5f bands are much changed by spin–orbit coupling and by correlation, which are left out, so the figures for any edge that is made of them are only a rough guide.", "The remaining notes are on the crystal's structure and ground state.", "A partly filled 5f shell has several states in r²SCAN, and a calculation can end in one that is up to 0.1 eV per atom above the lowest, with another gap and another ranking of the magnetic orders.", "r²SCAN puts the filled 5f levels of plutonium too high and the empty ones too low, so the real gap may be much wider than r²SCAN's, as it was by 1.5 to 2 eV in our tests of three dioxides.", "r²SCAN+rVV10 can choose the wrong magnetic order, or give one to a crystal that really has none."], "caution": "Some of these results are doubtful; see the notes after them.", "values": {"electron_mass_mₑ": 38, "electron_masses_by_direction_mₑ": {"in the ab plane": "over 50", "along c": 13}, "electron_density_of_states_mass_mₑ": 16, "effective_density_of_conduction_states_at_300_K_per_cm3": 1.7e+21, "distance_to_the_next_conduction_band_of_its_spin_eV": 0.32, "hole_mass_mₑ": 2.9, "hole_masses_by_direction_mₑ": {"in the ab plane": 4.2, "along c": 1.7}, "hole_density_of_states_mass_mₑ": 6.3, "effective_density_of_valence_states_at_300_K_per_cm3": 4e+20, "distance_to_the_next_valence_band_of_its_spin_eV": 0.0}, "structure": {"cell": {"a": 6.624, "c": 6.872}, "sites": [["Mg", "1a", 0, 0, 0], ["Pu", "1b", 0, 0, 0.5], ["Br", "6k", 0.3182, 0, 0.2397]], "relaxed_in": "r²SCAN+rVV10", "starting_structure": "a calculated one from the Alexandria database"}, "ground_state": {"method": "r²SCAN+rVV10", "program": "dft", "energy_above_hull_meV_per_atom": 48, "magnetic_order": "antiferromagnetic", "kind_of_order_is_decided_in_this_method": false}, "notes_on_the_results": {"notes": ["Electrons: 570 mₑ in the ab plane and 13.2 along c, with a harmonic mean of 38.0. Their density-of-states mass, with all bands and valleys, is 16.3 mₑ. At the edge's own wavevector, the next band of its spin lies 0.47 eV higher. Among the states within 0.1 eV of the edge, that vertical distance falls to about 0.32 eV.", "The gap of these bands, 0.92 eV, is well under HSE06's, 1.99, so their edges may be other states than the real ones, or have other shapes.", "The magnetic cell is twice as large as the crystal's primitive cell. That folds the bands, so the next band can be the same one, brought from another wavevector.", "The remaining notes are on the crystal's structure and ground state.", "The crystal's relaxation began in space group C2/m with 8 atoms in the primitive cell, and ended within 0.03 Å of the higher symmetry of space group P-31m.", "The ground state's moments on plutonium are the spins alone, without the orbital moments that spin–orbit coupling brings. The real moments on plutonium, and their order, may be quite different, or they may vanish.", "The magnetic order is undecided, since the states that were compared may fill their orbitals differently."]}, "run_times": {"this_property": ["r²SCAN+rVV10 single point with band energies, 7 runs (16 atoms, 72 k-points, spin-polarised): from 3.3 min (bands at 1 k-point) to 8.5 min (bands at 273 k-points) on 16 vCPUs, summing to 44 min.", "BoltzTraP2, band interpolation and Boltzmann transport (16 atoms, 20 bands, 657 irreducible k-points): 54 s on 4 vCPUs (AMD EPYC).", "Together these used 12 vCPU-hours."]}}